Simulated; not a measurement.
{"material": "amorphous Si₆₂Na₂₀Li₁₈ oxide", "family": "silicate glasses and oxynitrides", "design": {"base": "Si", "second": "Li", "second_percent": 18, "third": "Na", "third_percent": 20, "fourth": null, "fourth_percent": 0, "nitrogen": 0}, "nominal_atomic_percent": {"Li": 7.41, "Na": 8.23, "O": 58.85, "Si": 25.51}, "method": "One cell of this glass, which learned potentials quenched from the melt and DFT then relaxed. One cell's values scatter about the glass's. Springs kept the hot anions from pairing. So fast a quench leaves more disorder than a real glass has, and the composition may really crystallise or unmix. VASP then calculated the cells in r²SCAN+rVV10 at one k-point, without spin. A learned potential proposes how the ions follow a strain or a field, and directions in which it slides are pinned. That can leave one cell's modulus a fifth too high. The moduli are Voigt's averages, an upper bound. Neighbours are counted within 1.32 times the cation's usual distance to its three nearest anions, and their means are over the cations. The mean bond length averages each kind of bond's median. The formation energy is from the elements' crystals and molecules, with no correction. The electrons' responses are plain r²SCAN's. The spectrum is of independent electrons on a finer mesh, with the empty bands raised by HSE06's shift. Tauc's line is fitted where α is 30,000 to 200,000 per cm, and no gap is given where it ends well below the cells' lowest transitions. The index is at 633 nm, from ε∞ in a finite field, with that spectrum's dispersion.", "check_against_measurements": {"summary": "Against measurements on dense films and bulk glasses of oxides and oxynitrides, this method's mean error, and its root-mean-square error in a change, were: density 1% low and 5% (45 cases); Young's modulus 18% low and 21% (29 cases); index 1% high and 3% (34 cases); dielectric constant κ 3% low and 37% (76 cases); Tauc gap 13% low and 23% (31 cases, and 1 with no value). Over amorphous materials of all sorts, they were 1% high and 2% for 50 bond lengths, and 1% high and 13% for 53 coordination numbers. No formation energy or thermal conductivity was compared.", "properties": {"density": {"bar": "met", "least_change_taken_as_resolved": "12%"}, "Young's modulus": {"bar": "missed, with an error in a change of 21% (23% among films), against a bar of 11% and 64% for predicting no change", "least_change_taken_as_resolved": "26%"}, "refractive index": {"bar": "missed, with an error in a change of 4.1% among films, against a bar of 3.5% and 19% for predicting no change", "least_change_taken_as_resolved": "7%"}, "dielectric constant κ": {"bar": "missed, with an error in a change of 37% (45% among films), against a bar of 15% and 90% for predicting no change", "least_change_taken_as_resolved": "45%"}, "Tauc gap": {"bar": "missed, with an error in a change of 23%, against a bar of 9% and 39% for predicting no change", "least_change_taken_as_resolved": "26%"}, "mean bond length": {"bar": "missed, with an error in a change of 2.7% among films, against a bar of 2% and 22% for predicting no change", "least_change_taken_as_resolved": "4%"}, "mean coordination number": {"bar": "missed, with an error in a change of 13% (15% among films), against a bar of 10% and 69% for predicting no change", "least_change_taken_as_resolved": "17%"}}}, "atoms_in_the_cell": {"Li": 8, "Na": 8, "O": 60, "Si": 26}, "density_g_per_cm3": 2.134, "youngs_modulus_gpa": 45.668, "mean_coordination": 3.952, "mean_bond_length_angstrom": 1.843, "formation_energy_ev_per_atom": -2.787, "static_dielectric_constant": 4.875, "refractive_index": 1.458, "tauc_gap_ev": 6.107, "bulk_modulus_gpa": 26.493, "shear_modulus_gpa": 18.829, "electronic_dielectric_constant": 2.102, "hse06_gap_between_levels_at_gamma_ev": 5.48, "failures": [], "structure_from_the_learned_potential": {"cubic_cell_side_angstrom": 11.465, "positions_angstrom": {"Li": [[1.874, 1.404, 2.185], [7.684, 8.601, 9.739], [10.635, 4.978, 5.978], [9.105, 0.691, 8.571], [10.523, 9.92, 9.362], [3.26, 6.362, 8.086], [0.056, 8.02, 3.741], [7.868, 1.69, 6.427]], "Na": [[11.168, 8.846, 0.977], [4.092, 3.827, 0.207], [11.163, 10.95, 4.171], [11.256, 5.118, 3.073], [4.814, 3.218, 6.212], [2.624, 9.46, 9.146], [5.217, 7.485, 1.417], [5.616, 6.787, 9.65]], "O": [[2.509, 10.944, 1.422], [4.51, 4.426, 4.064], [0.478, 1.78, 10.828], [3.482, 5.421, 9.683], [8.592, 10.191, 8.757], [2.434, 2.451, 9.234], [6.979, 5.784, 5.801], [7.628, 8.138, 4.664], [2.519, 5.831, 0.613], [0.459, 8.988, 8.655], [7.509, 11.088, 0.067], [1.357, 6.705, 7.518], [9.467, 1.101, 10.418], [5.722, 10.85, 9.654], [0.259, 6.214, 5.087], [0.343, 0.815, 7.078], [10.148, 8.965, 4.485], [8.031, 2.087, 0.868], [4.991, 10.945, 0.699], [2.044, 8.171, 5.4], [7.791, 6.964, 8.931], [2.79, 8.271, 1.558], [3.341, 9.739, 3.675], [5.223, 7.609, 5.72], [0.47, 6.921, 2.009], [1.791, 10.752, 5.562], [8.97, 4.222, 4.957], [4.753, 1.576, 8.598], [1.144, 4.327, 10.498], [9.016, 5.166, 7.283], [3.462, 1.816, 1.01], [1.273, 6.942, 10.063], [5.302, 5.082, 1.467], [7.033, 1.655, 9.871], [2.719, 0.149, 7.896], [4.059, 9.778, 6.25], [11.096, 10.645, 11.106], [7.012, 3.288, 6.531], [8.602, 1.864, 3.462], [1.921, 3.859, 4.058], [11.45, 3.027, 8.506], [9.171, 7.749, 6.731], [4.206, 7.945, 8.185], [6.398, 9.235, 7.455], [8.432, 10.205, 6.072], [6.03, 6.501, 3.471], [6.258, 8.728, 11.145], [10.457, 6.718, 8.757], [0.818, 9.568, 2.825], [2.775, 6.193, 3.137], [0.772, 1.546, 3.735], [6.929, 3.973, 3.331], [9.468, 1.864, 7.192], [10.436, 1.194, 1.397], [3.206, 0.152, 10.396], [2.401, 1.885, 5.85], [9.495, 3.725, 2.346], [6.938, 0.354, 7.54], [0.08, 3.13, 5.868], [2.822, 5.667, 5.724]], "Si": [[10.822, 0.699, 11.302], [2.028, 6.814, 1.81], [8.421, 3.517, 3.623], [1.518, 6.713, 5.895], [10.983, 2.231, 7.159], [1.846, 0.514, 6.585], [9.016, 6.699, 7.98], [8.946, 8.741, 5.443], [7.908, 4.55, 6.251], [7.64, 10.262, 7.473], [3.018, 5.052, 4.224], [6.498, 7.043, 4.927], [3.265, 1.095, 9.091], [9.245, 2.117, 1.949], [6.102, 10.292, 11.17], [5.677, 4.969, 2.969], [2.146, 5.641, 10.503], [1.26, 2.572, 4.813], [7.971, 1.093, 11.068], [2.845, 9.557, 5.205], [0.967, 2.915, 9.777], [3.599, 0.322, 0.547], [0.449, 7.421, 8.719], [4.971, 8.616, 6.977], [2.317, 9.635, 2.386], [6.109, 0.747, 8.891]]}}, "structure_relaxed_by_dft": {"cubic_cell_side_angstrom": 11.451, "positions_angstrom": {"Li": [[1.873, 1.404, 2.181], [7.682, 8.588, 9.751], [10.609, 4.982, 5.975], [9.066, 0.72, 8.55], [10.52, 9.925, 9.336], [3.274, 6.313, 8.035], [0.07, 7.993, 3.749], [7.837, 1.654, 6.361]], "Na": [[11.122, 8.849, 1.016], [4.104, 3.823, 0.181], [11.152, 10.941, 4.176], [11.253, 5.103, 3.074], [4.782, 3.131, 6.204], [2.622, 9.445, 9.151], [5.221, 7.483, 1.427], [5.588, 6.788, 9.663]], "O": [[2.493, 10.947, 1.424], [4.516, 4.416, 4.049], [0.479, 1.79, 10.813], [3.49, 5.404, 9.662], [8.569, 10.173, 8.769], [2.419, 2.454, 9.199], [6.976, 5.78, 5.817], [7.638, 8.119, 4.674], [2.521, 5.825, 0.607], [0.459, 8.984, 8.59], [7.491, 11.084, 0.081], [1.347, 6.674, 7.504], [9.459, 1.088, 10.404], [5.71, 10.837, 9.647], [0.258, 6.207, 5.062], [0.33, 0.823, 7.064], [10.168, 8.944, 4.514], [8.034, 2.099, 0.87], [4.97, 10.925, 0.705], [2.043, 8.159, 5.392], [7.774, 6.949, 8.936], [2.788, 8.271, 1.54], [3.343, 9.729, 3.665], [5.212, 7.606, 5.706], [0.472, 6.908, 2.008], [1.776, 10.738, 5.548], [8.961, 4.221, 4.971], [4.743, 1.574, 8.57], [1.134, 4.343, 10.468], [9.0, 5.141, 7.302], [3.468, 1.83, 1.009], [1.293, 6.96, 10.043], [5.3, 5.09, 1.452], [7.022, 1.656, 9.861], [2.702, 0.139, 7.886], [4.052, 9.775, 6.24], [11.112, 10.627, 11.081], [6.981, 3.27, 6.52], [8.59, 1.862, 3.469], [1.924, 3.861, 4.046], [11.415, 3.033, 8.491], [9.171, 7.72, 6.742], [4.184, 7.933, 8.175], [6.383, 9.219, 7.444], [8.434, 10.181, 6.079], [6.034, 6.493, 3.471], [6.252, 8.713, 11.145], [10.45, 6.704, 8.768], [0.817, 9.554, 2.836], [2.789, 6.199, 3.129], [0.754, 1.551, 3.728], [6.941, 3.984, 3.315], [9.434, 1.879, 7.153], [10.428, 1.179, 1.395], [3.196, 0.163, 10.383], [2.395, 1.887, 5.843], [9.516, 3.719, 2.361], [6.935, 0.349, 7.53], [0.081, 3.142, 5.858], [2.825, 5.66, 5.716]], "Si": [[10.821, 0.696, 11.285], [2.033, 6.81, 1.801], [8.425, 3.518, 3.628], [1.515, 6.701, 5.884], [10.953, 2.241, 7.141], [1.832, 0.512, 6.575], [9.006, 6.676, 7.994], [8.954, 8.719, 5.461], [7.889, 4.531, 6.264], [7.629, 10.24, 7.475], [3.027, 5.05, 4.212], [6.496, 7.032, 4.93], [3.253, 1.097, 9.072], [9.245, 2.112, 1.956], [6.09, 10.282, 11.167], [5.679, 4.964, 2.956], [2.151, 5.643, 10.48], [1.255, 2.578, 4.804], [7.965, 1.1, 11.06], [2.838, 9.548, 5.193], [0.957, 2.924, 9.755], [3.59, 0.332, 0.547], [0.452, 7.417, 8.7], [4.954, 8.607, 6.968], [2.312, 9.631, 2.376], [6.1, 0.746, 8.878]]}}, "run_times": ["melt and quench on the learned potential PET-MAD-S 1.6 (with VASP's single points, to correct its pressure), 6 runs (102 atoms): 4,443 to 6,888 s each on 4 vCPUs (AMD EPYC).", "r²SCAN+rVV10 relaxation in VASP, 6 runs (102 atoms): 396 to 1,273 s each on 16 vCPUs (AMD EPYC, Intel Xeon).", "r²SCAN response to a field in VASP, 4 runs (102 atoms): 860 to 1,852 s each on 16 vCPUs (AMD EPYC, Intel Xeon).", "r²SCAN+rVV10 force constants in VASP, 4 runs (102 atoms): 763 to 1,349 s each on 16 vCPUs (AMD EPYC).", "r²SCAN+rVV10 elastic constants in VASP, 6 runs (102 atoms): 1,252 to 2,685 s each on 16 vCPUs (AMD EPYC, Intel Xeon).", "HSE06 levels in VASP, 4 runs (102 atoms): 84 to 167 s each on 16 vCPUs (AMD EPYC).", "r²SCAN optical spectrum in VASP, 4 runs (102 atoms): 523 to 666 s each on 16 vCPUs (AMD EPYC).", "r²SCAN response to a field in VASP (again, by damped steps, as the Born charges had missed their sum rule) (102 atoms): 1,998 s on 16 vCPUs (AMD EPYC)."]}